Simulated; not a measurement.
{"formula": "LaNi2", "space_group": "I4_1/amd", "property": "Bader charges", "method": {"name": "r²SCAN, with Bader's analysis of the density", "program": "our DFT code", "known_error": "In our tests on over 100 crystals, our DFT code's and VASP's mean charges of an element differed by 0.01 e in the median, and by about 0.3 e at most, in perchlorates, where our DFT code's match a calculation with all the electrons."}, "notes": ["A Bader charge is not an oxidation state: in a salt it's usually smaller, and in an alloy it also counts how the atoms share the space.", "Our own script averages the atoms' charges, and gives any maximum of the density on a bond between two like atoms of a non-metal or metalloid to those atoms.", "Electrons between the atoms, as in an electride, count as an atom's unless the density has a maximum there."], "caution": "The crystal's structure or ground state is in some doubt; see the notes after the results.", "values": {"mean_charges_e": {"La": 1.43, "Ni": -0.71}, "mean_basin_volumes_Å3": {"La": 21.6, "Ni": 17.7}}, "structure": {"origin_choice": 2, "cell": {"a": 4.023, "c": 14.104}, "sites": [["La", "4a", 0, 0.75, 0.125], ["Ni", "8e", 0, 0.25, 0.2924]], "relaxed_in": "r²SCAN", "starting_structure": "a calculated one from the Alexandria database"}, "ground_state": {"method": "r²SCAN", "program": "our DFT code", "energy_above_hull_meV_per_atom": 22, "magnetic_order": "ferromagnetic", "kind_of_order_is_decided_in_this_method": false}, "notes_on_the_results": {"notes": ["The remaining notes are on the crystal's structure and ground state.", "The magnetic order is undecided, since the lowest states are too close to rank with confidence. DFT often gives a metal weak moments that the real one lacks, so this one's may not be real."]}, "run_times": {"this_property": ["Our DFT code, r²SCAN single point with Bader charges (6 atoms, 800 k-points, spin-polarised): 1.7 min on 4 vCPUs (Intel Xeon)."]}}